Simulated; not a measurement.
{"formula": "Sr3Pd2Zn2P4", "space_group": "P-3m1", "property": "optical response and colour of a metal", "method": {"name": "r²SCAN", "program": "dft", "known_error": "In our tests on 21 metals, its reflectance near 633 nm missed the measured one by 4 percentage points in the median, but by 19 to 28 in copper, TiN and AuAl₂, and in an earlier test by 38 in VN."}, "notes": ["The spectrum is that of independent particles, without local fields or spin–orbit coupling. The free electrons' damping isn't calculated, but taken as 0.1 eV. The transitions between bands are smeared by 0.1 eV, and their lifetimes, which would smooth peaks and dips, are left out.", "A reflectance is a flat surface's at normal incidence, and the colour is that of its mirror reflection in daylight. They and ε are means over polarisations. The film is free-standing and has that mean ε, and the sunlight is AM1.5G. The sphere is far smaller than the wavelength, and a value for a range is a mean over photon energy. The dip is the lowest clear local minimum from 390 to 750 nm, and its place is only rough.", "The lowest plasmon is taken as the first energy at which ε₁ rises through zero with an ε₂ under 2, or under 5 if that zero is sharp. The strongest peak of energy loss can lie far higher."], "structure": {"cell": {"a": 4.114, "c": 16.04}, "sites": [["Sr", "1a", 0, 0, 0], ["Sr", "2c", 0, 0, 0.2791], ["Pd", "2d", "1/3", "2/3", 0.139], ["Zn", "2d", "1/3", "2/3", 0.557], ["P", "2d", "1/3", "2/3", 0.4012], ["P", "2d", "1/3", "2/3", 0.8592]], "relaxed_in": "r²SCAN", "starting_structure": "a calculated one, made by putting other elements into a structure from the Materials Project or the Crystallography Open Database and relaxing it with the learned potential PET-OMat"}, "values": {"unscreened_plasma_energy_of_free_electrons_eV": 3.58, "least_unscreened_plasma_energy_over_polarisations_eV": 0.19, "polarisation_of_plasmon_and_onset": "across c", "lowest_plasmon_eV": 1.5, "interband_onset_eV": 0.61, "width_of_clear_window_above_plasmon_eV": 0.0, "reflectance_percent": {"450 nm": 30, "550 nm": 31, "633 nm": 34, "650 nm": 34}, "permittivity_at_633_nm": {"ε1": 6.2, "ε2": 6.8}, "dip_in_reflectance": {"wavelength_nm": 450, "reflectance_percent": 30}, "interband_ε2": {"0.5 eV": 0.31, "0.75 eV": 2.8, "1 eV": 13, "1.25 eV": 3.8, "1.5 eV": 1.6, "2 eV": 6.2, "3 eV": 8.9, "5 eV": 7.9}, "colour_CIELAB": {"L*": 63, "a*": 1, "b*": 1, "C*": 2}, "sunlight_absorbed_by_an_opaque_piece_percent": 61, "daylight_through_a_10_nm_film_percent": 54, "width_of_hyperbolic_range_eV": 0.47, "absorption_of_a_small_sphere_in_water_um2_per_um3": {"400 to 700 nm": 13, "700 to 1350 nm": 10}, "mean_interband_ε2_from_800_to_2500_nm": 4.8}, "ground_state": {"method": "r²SCAN", "program": "dft", "energy_above_hull_meV_per_atom": 1, "magnetic_order": "none"}, "notes_on_the_results": {"notes": ["The free electrons' plasma energy is 3.58 eV (4.4 across c and 0.2 along c). The plasmon is given for light polarised across c, where the crystal conducts best. With the transitions between bands, the lowest plasmon lies at 1.50 eV, where that polarisation's ε₁ rises through zero and ε₂, with the free electrons' part, is 2.7. With such a loss a zero counts only if its width is under a fifth of its energy, and this one's width is 0.16 eV, which depends on the assumed damping. By axis, the lowest plasmons are: 1.50 eV across c and none under 8 eV along c.", "Up to 8 eV, the mean ε₂ of the transitions between bands has local peaks of 13 at 1.0 eV, 9.0 at 3.1 eV, 12 at 3.8 eV and 8.5 at 5.9 eV. For light polarised across c, the ε₂ of the transitions between bands first reaches 1 at 0.61 eV. It is over 1 at the plasmon, so no clear window, in which it would stay under 1, opens there.", "Between 0.5 and 5 eV, a small sphere of it in water absorbs with its most prominent peak at 1.40 eV, where its cross-section for each volume is 30 μm² per μm³ and ε is −3.2 + 3.3i for the polarisation that absorbs most. By 5 eV that cross-section has risen further, to 50. The sphere's plasmon needs ε₁ near −3.5 and a small ε₂.", "From 0.3 eV, the lowest energy that is looked at, to 0.77 eV the crystal is hyperbolic: ε₁ is negative for one polarisation and positive for another, and in both larger in size than ε₂. The loss matters least at 0.52 eV, where ε is −53 + 14i across c and 9.2 + 0.22i along c. Its upper end is set by the negative ε₁, and just beyond it ε is −9.3 + 9.5i across c. The next widest such range is from 1.15 to 1.39 eV."]}, "run_times": {"this_property": ["r²SCAN single point with independent-particle optics (11 atoms, 324 k-points, 148 bands, k·p interpolation between the k-points): 72 s on 4 vCPUs (AMD EPYC)."]}}